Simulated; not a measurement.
{"material": "amorphous Al₀.₈Er₀.₂O₁.₅ on monolayer WSe₂", "family": "amorphous insulators on monolayer channels", "design": {"channel": "WSe2", "host": "Al", "guest": "Er", "share": 0.2, "nitrogen": 0}, "what": "one periodic stack of amorphous Al₀.₈Er₀.₂O₁.₅ and monolayer WSe₂, with two interfaces", "formula": "Al45Er11W12H8O88Se24", "method": "A stack is periodic, with one perfect trigonal prismatic sheet of 12 formula units between the two faces of a film of the insulator. The film was melted and quenched alone by the learned potential PET-MAD, with every mass set to 25 u, and four hydrogens on each face, which extra anions balance (two H₂O in an oxide). Restraints kept it within 21 Å, the anions apart, and each hydrogen on an anion near its face. That potential, with D3's dispersion, laid the sheet on the film and set the stack's height. Then r²SCAN+rVV10 relaxed its atoms for up to about eight steps at Γ, and r²SCAN at one other k-point lined up the sheet and the film's middle by the potentials at their atoms. The insulator's edges are medians over 6 cells of the glass alone, which PET-MAD quenched and r²SCAN relaxed. They are from PBE0 with 1/ε∞ of exact exchange, in one snapshot of PET-MAD's zero-point and 300 K vibrations. The sheet is cut from the 2H crystal, as r²SCAN+rVV10 relaxes that. Its edges are the free sheet's in HSE06, each moved as spin–orbit coupling moves r²SCAN's. The code is our DFT code, but for the crystal, the spin–orbit shifts and the glass's ε∞, which are VASP's.", "check_against_measurements": {"summary": "This method failed its check, against 20 barriers for holes by photoemission on MoS₂ and WS₂ of one or more layers. A change of insulator was 1.31 eV off (root mean square), where 0.5 was allowed and predicting no change gives 1.28. The values were 1.0 eV off, and the worst, one each of TiO₂ and ZnO, 2.5 eV. Three changes of channel on silica were 0.95 eV off, against 0.57. Six conduction edges by internal photoemission were from 0.4 eV too low to 1.4 eV too high. These figures are from before hydrogen was tethered to the anions in the melt. The channel's gap, which the barrier for electrons subtracts, is unchecked, as are the density, the permittivity and the bonds.", "properties": {}}, "known_limit": "Where our DFT code holds a lanthanide's 4f shell in the core, it uses pslibrary's PAW files with an added f projector. That projector was set by agreement with VASP, so a repeat in VASP isn't wholly independent.", "caveats": ["The barriers rest on the dipoles of the film's faces, which the potential and the assumed amount of hydrogen set, and the standard errors leave that out. The potential feels no long-range field, and nothing keeps a film unpolarised. So a stack's barriers are for the film's middle, between faces whose own can differ by 2 eV. An insulator that is grown on a sheet may meet it quite differently, and its screening of the sheet's gap isn't included.", "A stack has a gap if r²SCAN gives it over 0.3 eV at its one k-point. The others are averaged in, and the mean is unsound if they are the majority.", "The learned potential treated Er as Y. DFT has Er with its 4f shell in the core, so the edges leave out any 4f levels.", "By our own rule, a cell is partly crystallised if its cations' strongest Bragg peak is over half a perfect crystal's. Glassy ones have 0.15 to 0.4 of it, and some lie between.", "The hybrid's gaps of these glasses can miss those of real films by about 2 eV either way. Silica's is 9.9 eV against a measured 8.9 (Afanas'ev and Stesmans, 2000).", "The quick quench leaves defects in some films, such as molecules of water, or silicon with under four anions."], "this_stack": {"electron_barrier_ev": 1.155, "hole_barrier_ev": 3.91, "r2scan_gap_at_one_k_point_ev": 2.252}, "mean_of_all_stacks": {"electron_barrier_ev": 1.662, "hole_barrier_ev": 3.405, "percent_with_a_gap": 100.0}, "partly_crystallised": false, "strongest_bragg_peak_of_the_cations": 0.213, "closest_pair_across_without_hydrogen": {"atoms": "Se–O", "angstrom": 2.92}, "hydrogens_on_no_anion": 0, "oxygens_with_two_or_more_hydrogens": 0, "quench_ps": 14.7, "structure_from_learned_potential": {"lattice_angstrom": [[11.424, 0.0, 0.0], [-5.712, 9.894, 0.0], [0.0, 0.0, 25.129]], "sites_fractional": [["W", 0.1821, 0.662, 0.0541], ["Se", 0.8513, 0.3296, 0.9874], ["Se", 0.8474, 0.3265, 0.1195], ["W", 0.3489, 0.994, 0.0531], ["Se", 0.0158, 0.6627, 0.9882], ["Se", 0.0152, 0.6602, 0.1208], ["W", 0.1807, 0.1606, 0.0545], ["Se", 0.8492, 0.8277, 0.9881], ["Se", 0.8465, 0.8271, 0.1211], ["W", 0.3487, 0.494, 0.0537], ["Se", 0.015, 0.1604, 0.9879], ["Se", 0.0146, 0.1608, 0.1209], ["W", 0.5156, 0.828, 0.0528], ["Se", 0.1814, 0.4945, 0.9882], ["Se", 0.1822, 0.4948, 0.1201], ["W", 0.516, 0.3275, 0.0526], ["Se", 0.1779, 0.9927, 0.9898], ["Se", 0.1835, 0.9945, 0.1207], ["W", 0.6819, 0.6609, 0.0539], ["Se", 0.3472, 0.3263, 0.9872], ["Se", 0.3502, 0.328, 0.1195], ["W", 0.8483, 0.9941, 0.0542], ["Se", 0.5154, 0.6602, 0.9874], ["Se", 0.5147, 0.6614, 0.1196], ["W", 0.6832, 0.1606, 0.0521], ["Se", 0.3475, 0.8271, 0.9869], ["Se", 0.3502, 0.8289, 0.1193], ["W", 0.8491, 0.4951, 0.0539], ["Se", 0.515, 0.1603, 0.9862], ["Se", 0.518, 0.1609, 0.1174], ["W", 0.0135, 0.8268, 0.0554], ["Se", 0.6831, 0.495, 0.9871], ["Se", 0.6811, 0.4931, 0.1197], ["W", 0.0152, 0.3267, 0.0541], ["Se", 0.6832, 0.9934, 0.9864], ["Se", 0.6807, 0.9946, 0.1195], ["O", 0.8615, 0.0203, 0.806], ["Al", 0.4846, 0.81, 0.5676], ["O", 0.6695, 0.0676, 0.3578], ["O", 0.7608, 0.7789, 0.4647], ["O", 0.4338, 0.1742, 0.2202], ["O", 0.2634, 0.0172, 0.4585], ["O", 0.7661, 0.6526, 0.7376], ["O", 0.2875, 0.0219, 0.887], ["O", 0.0618, 0.8259, 0.3865], ["O", 0.7652, 0.2916, 0.8592], ["O", 0.1686, 0.7077, 0.8474], ["O", 0.6736, 0.2937, 0.2496], ["O", 0.3494, 0.2898, 0.2874], ["O", 0.0106, 0.0207, 0.446], ["Al", 0.3996, 0.4469, 0.6435], ["Al", 0.3576, 0.1925, 0.4794], ["O", 0.5785, 0.5406, 0.497], ["O", 0.875, 0.3834, 0.5953], ["Er", 0.9947, 0.8992, 0.3193], ["O", 0.3086, 0.5372, 0.8631], ["Al", 0.1448, 0.7838, 0.6918], ["O", 0.2112, 0.3123, 0.7573], ["Al", 0.1202, 0.3966, 0.7428], ["Al", 0.0562, 0.1672, 0.7871], ["Al", 0.7504, 0.6066, 0.3076], ["O", 0.3228, 0.6809, 0.586], ["Al", 0.6708, 0.1085, 0.4323], ["O", 0.9839, 0.5575, 0.4202], ["O", 0.4319, 0.6027, 0.2891], ["O", 0.4213, 0.7711, 0.7888], ["O", 0.3309, 0.5369, 0.6763], ["O", 0.5884, 0.292, 0.601], ["O", 0.0651, 0.0529, 0.7394], ["O", 0.5118, 0.7432, 0.4048], ["Al", 0.6042, 0.6005, 0.7167], ["Al", 0.8406, 0.4269, 0.3836], ["Al", 0.8135, 0.1262, 0.5194], ["Al", 0.6429, 0.8934, 0.6789], ["Al", 0.1152, 0.7044, 0.3877], ["O", 0.5543, 0.7106, 0.5491], ["Er", 0.7486, 0.4974, 0.6015], ["O", 0.2598, 0.7637, 0.4323], ["O", 0.4655, 0.1707, 0.3302], ["Al", 0.2832, 0.4044, 0.425], ["O", 0.591, 0.4706, 0.2853], ["O", 0.5792, 0.9249, 0.618], ["Al", 0.1149, 0.5961, 0.2573], ["Al", 0.5189, 0.2913, 0.2713], ["Al", 0.0844, 0.9122, 0.4473], ["O", 0.2778, 0.2898, 0.4734], ["O", 0.1425, 0.4197, 0.5901], ["Al", 0.3468, 0.9209, 0.4734], ["Er", 0.1665, 0.2525, 0.5513], ["O", 0.9557, 0.4857, 0.2351], ["Al", 0.8466, 0.3332, 0.2613], ["O", 0.8554, 0.5136, 0.6742], ["O", 0.138, 0.1661, 0.8477], ["O", 0.0074, 0.7742, 0.49], ["O", 0.7973, 0.4786, 0.5095], ["O", 0.9801, 0.2709, 0.7772], ["O", 0.1501, 0.6886, 0.3219], ["Al", 0.0583, 0.1486, 0.3908], ["O", 0.5617, 0.3521, 0.826], ["O", 0.0625, 0.435, 0.6847], ["O", 0.702, 0.7212, 0.3381], ["Al", 0.6949, 0.6991, 0.5256], ["O", 0.87, 0.3367, 0.3335], ["Al", 0.4024, 0.6329, 0.7413], ["Al", 0.6806, 0.311, 0.489], ["Al", 0.8538, 0.5592, 0.7411], ["O", 0.3328, 0.5496, 0.4714], ["Al", 0.0382, 0.7207, 0.8191], ["O", 0.3237, 0.1602, 0.5477], ["O", 0.8091, 0.9225, 0.6818], ["O", 0.3746, 0.4287, 0.5741], ["O", 0.1481, 0.6759, 0.6412], ["Al", 0.273, 0.6517, 0.8257], ["O", 0.2286, 0.5583, 0.7661], ["O", 0.193, 0.4961, 0.2659], ["O", 0.3227, 0.2702, 0.6504], ["O", 0.7835, 0.3904, 0.7659], ["Er", 0.5761, 0.1214, 0.6544], ["Al", 0.3881, 0.7202, 0.4494], ["O", 0.4214, 0.9009, 0.3141], ["O", 0.4741, 0.5327, 0.7658], ["O", 0.2505, 0.8795, 0.5466], ["O", 0.0702, 0.5829, 0.531], ["O", 0.8328, 0.174, 0.2577], ["Al", 0.4184, 0.232, 0.6045], ["O", 0.297, 0.8971, 0.7267], ["O", 0.6806, 0.1599, 0.512], ["Al", 0.2148, 0.9896, 0.5868], ["Er", 0.5615, 0.8033, 0.3273], ["O", 0.0266, 0.7018, 0.7453], ["O", 0.4235, 0.4567, 0.3812], ["Al", 0.1859, 0.0408, 0.8411], ["O", 0.7585, 0.5205, 0.3672], ["Er", 0.9099, 0.9025, 0.6128], ["Er", 0.7605, 0.1823, 0.7726], ["O", 0.5719, 0.5139, 0.6567], ["O", 0.7472, 0.2902, 0.4268], ["O", 0.796, 0.7055, 0.5775], ["Al", 0.2042, 0.5475, 0.6394], ["O", 0.5254, 0.2798, 0.4693], ["Er", 0.8929, 0.8704, 0.7596], ["Al", 0.2613, 0.8451, 0.2828], ["O", 0.3192, 0.1487, 0.7945], ["Al", 0.8471, 0.9504, 0.4726], ["Al", 0.4382, 0.5436, 0.5235], ["O", 0.1041, 0.889, 0.6504], ["Er", 0.3554, 0.3654, 0.8212], ["Al", 0.2926, 0.1304, 0.3179], ["Al", 0.9585, 0.605, 0.4865], ["O", 0.7845, 0.0548, 0.4521], ["O", 0.0918, 0.0433, 0.5769], ["Al", 0.4914, 0.1947, 0.7906], ["O", 0.7812, 0.2235, 0.6864], ["O", 0.0479, 0.8804, 0.8227], ["Al", 0.5012, 0.0464, 0.3532], ["Al", 0.4349, 0.4569, 0.3106], ["O", 0.1681, 0.1031, 0.3624], ["Al", 0.7413, 0.4197, 0.8304], ["O", 0.9758, 0.2646, 0.5207], ["O", 0.867, 0.592, 0.8274], ["Al", 0.835, 0.1583, 0.326], ["O", 0.8308, 0.9853, 0.542], ["Al", 0.4465, 0.9273, 0.7631], ["O", 0.898, 0.7191, 0.2777], ["Al", 0.0081, 0.4119, 0.5547], ["O", 0.4985, 0.1899, 0.7204], ["O", 0.4887, 0.0214, 0.4249], ["O", 0.53, 0.0684, 0.8067], ["Er", 0.2675, 0.0967, 0.7079], ["O", 0.1232, 0.3189, 0.3995], ["O", 0.9189, 0.0712, 0.3467], ["O", 0.5927, 0.9847, 0.721], ["Al", 0.1926, 0.7169, 0.5716], ["O", 0.5623, 0.7318, 0.7065], ["O", 0.359, 0.0647, 0.6307], ["Al", 0.8963, 0.3837, 0.6644], ["Er", 0.6326, 0.5951, 0.4126], ["O", 0.4438, 0.8457, 0.5024], ["O", 0.2219, 0.7494, 0.2261], ["O", 0.2082, 0.967, 0.2886], ["H", 0.6355, 0.2191, 0.2245], ["H", 0.3315, 0.5656, 0.2758], ["H", 0.3458, 0.1544, 0.2086], ["H", 0.1579, 0.4143, 0.2455], ["H", 0.2869, 0.528, 0.9007], ["H", 0.7106, 0.2383, 0.8886], ["H", 0.28, 0.9342, 0.89], ["H", 0.8553, 0.0127, 0.8443]]}, "structure_after_r2scan": {"lattice_angstrom": [[11.424, 0.0, 0.0], [-5.712, 9.894, 0.0], [0.0, 0.0, 25.129]], "sites_fractional": [["W", 0.2244, 0.77, 0.0499], ["Se", 0.8919, 0.4369, 0.9824], ["Se", 0.89, 0.4354, 0.1155], ["W", 0.3915, 0.1029, 0.0496], ["Se", 0.0581, 0.7698, 0.983], ["Se", 0.0575, 0.7688, 0.1165], ["W", 0.2233, 0.2699, 0.0503], ["Se", 0.891, 0.9361, 0.9832], ["Se", 0.8909, 0.9356, 0.1162], ["W", 0.3912, 0.6028, 0.0498], ["Se", 0.0574, 0.2691, 0.9831], ["Se", 0.0568, 0.2698, 0.1168], ["W", 0.5568, 0.9353, 0.0502], ["Se", 0.2242, 0.6031, 0.9836], ["Se", 0.2237, 0.6023, 0.1159], ["W", 0.5586, 0.4361, 0.0489], ["Se", 0.2244, 0.1048, 0.9841], ["Se", 0.224, 0.1025, 0.1161], ["W", 0.724, 0.7692, 0.0496], ["Se", 0.3899, 0.4349, 0.9833], ["Se", 0.3923, 0.4363, 0.1161], ["W", 0.8914, 0.1029, 0.0499], ["Se", 0.5573, 0.7694, 0.9833], ["Se", 0.5575, 0.7688, 0.1165], ["W", 0.7247, 0.27, 0.0485], ["Se", 0.392, 0.936, 0.9837], ["Se", 0.3902, 0.936, 0.1167], ["W", 0.8915, 0.6029, 0.0493], ["Se", 0.5568, 0.2685, 0.9821], ["Se", 0.5597, 0.2708, 0.1149], ["W", 0.0575, 0.9356, 0.0496], ["Se", 0.7251, 0.6034, 0.9827], ["Se", 0.7245, 0.602, 0.1159], ["W", 0.0569, 0.4354, 0.0495], ["Se", 0.7237, 0.1008, 0.9833], ["Se", 0.7243, 0.1039, 0.116], ["O", 0.8495, 0.9958, 0.8044], ["Al", 0.4757, 0.7846, 0.5687], ["O", 0.6671, 0.048, 0.3603], ["O", 0.7483, 0.7518, 0.4654], ["O", 0.4316, 0.1429, 0.2203], ["O", 0.2547, 0.9918, 0.4605], ["O", 0.7587, 0.6336, 0.7377], ["O", 0.2523, 0.9751, 0.8888], ["O", 0.0541, 0.803, 0.3884], ["O", 0.7551, 0.2648, 0.8569], ["O", 0.1572, 0.6848, 0.8466], ["O", 0.6692, 0.2692, 0.2508], ["O", 0.3442, 0.2617, 0.2878], ["O", 0.0017, 0.9948, 0.4477], ["Al", 0.3884, 0.4195, 0.6457], ["Al", 0.3468, 0.1664, 0.4818], ["O", 0.568, 0.5142, 0.4985], ["O", 0.8656, 0.3599, 0.5957], ["Er", 0.9973, 0.8813, 0.321], ["O", 0.2984, 0.5084, 0.8597], ["Al", 0.1339, 0.7578, 0.692], ["O", 0.1997, 0.2904, 0.7579], ["Al", 0.1078, 0.3729, 0.7427], ["Al", 0.0446, 0.144, 0.7865], ["Al", 0.7397, 0.5821, 0.3106], ["O", 0.3137, 0.6556, 0.587], ["Al", 0.6639, 0.0855, 0.4346], ["O", 0.973, 0.5346, 0.4221], ["O", 0.4153, 0.5686, 0.2908], ["O", 0.4107, 0.746, 0.7891], ["O", 0.3202, 0.5117, 0.677], ["O", 0.5785, 0.2653, 0.6022], ["O", 0.0561, 0.031, 0.7384], ["O", 0.4959, 0.7107, 0.4055], ["Al", 0.5955, 0.5775, 0.7173], ["Al", 0.8285, 0.4028, 0.3865], ["Al", 0.8021, 0.096, 0.5228], ["Al", 0.6336, 0.87, 0.6793], ["Al", 0.1056, 0.6798, 0.3891], ["O", 0.5445, 0.6834, 0.5515], ["Er", 0.7363, 0.4704, 0.6028], ["O", 0.2499, 0.7385, 0.4338], ["O", 0.4619, 0.1456, 0.3315], ["Al", 0.2738, 0.3782, 0.4269], ["O", 0.5844, 0.443, 0.2863], ["O", 0.5685, 0.9022, 0.6189], ["Al", 0.1087, 0.5761, 0.2584], ["Al", 0.5125, 0.2635, 0.2707], ["Al", 0.0758, 0.8872, 0.4496], ["O", 0.266, 0.263, 0.4758], ["O", 0.1348, 0.3946, 0.5906], ["Al", 0.3405, 0.8974, 0.4741], ["Er", 0.1571, 0.2265, 0.553], ["O", 0.9463, 0.4699, 0.2394], ["Al", 0.8425, 0.3146, 0.2644], ["O", 0.8424, 0.4889, 0.6745], ["O", 0.1264, 0.1421, 0.8467], ["O", 0.997, 0.7496, 0.4922], ["O", 0.7868, 0.4545, 0.5124], ["O", 0.9659, 0.2455, 0.7757], ["O", 0.1453, 0.6667, 0.3236], ["Al", 0.0519, 0.1244, 0.3929], ["O", 0.5481, 0.3263, 0.8259], ["O", 0.05, 0.4089, 0.6842], ["O", 0.6764, 0.685, 0.3394], ["Al", 0.6853, 0.6727, 0.527], ["O", 0.8611, 0.3146, 0.3367], ["Al", 0.3916, 0.6077, 0.7418], ["Al", 0.671, 0.2849, 0.4931], ["Al", 0.8419, 0.535, 0.7419], ["O", 0.323, 0.5226, 0.4737], ["Al", 0.0258, 0.6961, 0.818], ["O", 0.3106, 0.1352, 0.55], ["O", 0.7997, 0.8982, 0.681], ["O", 0.3647, 0.3988, 0.5761], ["O", 0.1383, 0.6509, 0.6414], ["Al", 0.2607, 0.6265, 0.8255], ["O", 0.2162, 0.5352, 0.7654], ["O", 0.1804, 0.469, 0.2656], ["O", 0.3124, 0.2432, 0.6534], ["O", 0.7665, 0.3624, 0.7647], ["Er", 0.5617, 0.0944, 0.656], ["Al", 0.376, 0.6924, 0.4512], ["O", 0.4177, 0.8753, 0.3158], ["O", 0.4626, 0.5058, 0.7654], ["O", 0.2418, 0.8554, 0.548], ["O", 0.0609, 0.5568, 0.5318], ["O", 0.8343, 0.1585, 0.2599], ["Al", 0.4084, 0.2077, 0.6062], ["O", 0.287, 0.8725, 0.7265], ["O", 0.6713, 0.1328, 0.5146], ["Al", 0.2035, 0.965, 0.5878], ["Er", 0.54, 0.7637, 0.3277], ["O", 0.0169, 0.6731, 0.7449], ["O", 0.4136, 0.4269, 0.3831], ["Al", 0.1681, 0.0126, 0.8409], ["O", 0.7461, 0.4974, 0.3713], ["Er", 0.8998, 0.8747, 0.6135], ["Er", 0.7479, 0.1589, 0.7717], ["O", 0.5619, 0.488, 0.6576], ["O", 0.7389, 0.2669, 0.4305], ["O", 0.7859, 0.6777, 0.5793], ["Al", 0.1942, 0.5225, 0.6397], ["O", 0.5147, 0.2503, 0.4735], ["Er", 0.8826, 0.8515, 0.758], ["Al", 0.2587, 0.8232, 0.2842], ["O", 0.3059, 0.12, 0.7952], ["Al", 0.8371, 0.9233, 0.4737], ["Al", 0.428, 0.5163, 0.5259], ["O", 0.0916, 0.8633, 0.6512], ["Er", 0.3428, 0.3388, 0.8199], ["Al", 0.29, 0.1073, 0.3211], ["Al", 0.9475, 0.5803, 0.4887], ["O", 0.7754, 0.0292, 0.4548], ["O", 0.0797, 0.0191, 0.5786], ["Al", 0.479, 0.1691, 0.7907], ["O", 0.7664, 0.198, 0.6862], ["O", 0.0299, 0.8538, 0.8193], ["Al", 0.4986, 0.0219, 0.3544], ["Al", 0.4283, 0.428, 0.3121], ["O", 0.1666, 0.0829, 0.3658], ["Al", 0.7281, 0.3927, 0.8299], ["O", 0.9655, 0.2334, 0.5244], ["O", 0.8556, 0.5639, 0.8254], ["Al", 0.8316, 0.1361, 0.3278], ["O", 0.8186, 0.953, 0.544], ["Al", 0.4362, 0.9022, 0.7635], ["O", 0.8889, 0.7003, 0.2836], ["Al", 0.9986, 0.3848, 0.5556], ["O", 0.4844, 0.1631, 0.7204], ["O", 0.4818, 0.9961, 0.426], ["O", 0.5197, 0.0444, 0.8063], ["Er", 0.2564, 0.0686, 0.7083], ["O", 0.1133, 0.2943, 0.4018], ["O", 0.9154, 0.0471, 0.3477], ["O", 0.5826, 0.961, 0.7214], ["Al", 0.1841, 0.6922, 0.5719], ["O", 0.5523, 0.7081, 0.7072], ["O", 0.3477, 0.0393, 0.632], ["Al", 0.8832, 0.3588, 0.6648], ["Er", 0.6185, 0.571, 0.4143], ["O", 0.4345, 0.8192, 0.5035], ["O", 0.2197, 0.7285, 0.2276], ["O", 0.2036, 0.9433, 0.2921], ["H", 0.6337, 0.194, 0.226], ["H", 0.3131, 0.5301, 0.2768], ["H", 0.3427, 0.1183, 0.2082], ["H", 0.1505, 0.3944, 0.2413], ["H", 0.2999, 0.5105, 0.8981], ["H", 0.709, 0.2123, 0.8878], ["H", 0.2413, 0.8858, 0.888], ["H", 0.8396, 0.9857, 0.8425]]}, "definitions": "The barrier for holes is the channel's valence edge less the insulator's, and that for electrons is the insulator's conduction edge less the channel's. By our own rule, the glass's valence edge passes over one filled level for every 20 anions, which in oxides usually puts it 0.2 to 0.7 eV under the highest, and with nitrogen can put it further. Its conduction edge passes over up to as many empty levels that are spread over fewer than ten atoms.", "run_times": ["r²SCAN and HSE06 on the channel in our DFT code, 2 runs (3 to 12 atoms): 24 to 45 s each on 16 vCPUs (AMD EPYC, Intel Xeon).", "melt, quench and vibrations of the glass with PET-MAD, 6 runs (115 atoms): 2,138 to 3,420 s each on 4 vCPUs (AMD EPYC).", "r²SCAN relaxation of the glass in our DFT code, 6 runs (115 atoms): 118 to 234 s each on 16 vCPUs (AMD EPYC, Intel Xeon).", "levels of the glass in our DFT code, once with HSE06 and twice with dielectric-dependent PBE0, 6 runs (115 atoms): 159 to 412 s each on 16 vCPUs (AMD EPYC, Intel Xeon).", "melt and quench of the film with PET-MAD, 16 runs (152 atoms): 2,171 to 4,158 s each on 4 vCPUs (AMD EPYC).", "relaxation of the sheet on the film with PET-MAD and D3, 16 runs (188 atoms): 579 to 1,018 s each on 4 vCPUs (AMD EPYC).", "r²SCAN+rVV10 relaxation of the stack in our DFT code, 16 runs (188 atoms): 88 to 176 s each on 16 vCPUs (AMD EPYC, Intel Xeon)."]}